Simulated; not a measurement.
{"formula": "Ba2AuAs", "space_group": "Fm-3m", "property": "lattice thermal conductivity", "of": {"temperature_K": 600}, "method": {"name": "the phonons' Boltzmann equation with three-phonon, four-phonon and isotope scattering, and wave-like tunnelling between branches, on forces from r²SCAN+rVV10", "program": "The DFT code, phono3py 4.13 and FourPhonon 1.3, with our own scripts for the force constants", "known_error": "In our tests near 300 K, some in PBEsol, crystals that were too anharmonic for this method or had imaginary modes came out at 0.3 to 4 times the measured value."}, "notes": ["The crystal is taken as perfectly ordered, and any mixing of its elements on one kind of site, as in a solid solution, would usually lower the conductivity, and greatly if their masses differ widely.", "Wavevectors q are in the reciprocal axes of the conventional cell.", "The values leave out spin–orbit coupling."], "caution": "Some of these results are doubtful; see the notes after them.", "structure": {"cell": {"a": 7.918}, "sites": [["Ba", "8c", 0.25, 0.25, 0.25], ["Au", "4a", 0, 0, 0], ["As", "4b", 0.5, 0.5, 0.5]], "relaxed_in": "r²SCAN+rVV10", "starting_structure": "a calculated one from the Open Quantum Materials Database"}, "values": {"conductivity_W_per_m_K": null}, "ground_state": {"method": "r²SCAN+rVV10", "program": "dft", "energy_above_hull_meV_per_atom": 16, "magnetic_order": "none"}, "notes_on_the_results": {"notes": ["The conductivity isn't settled, since in displacements as large as thermal motion's at 600 K the cubic forces are 33.0% of the harmonic ones, and we trust force constants of the lattice at rest only up to 30%. The fitted force constants give no imaginary phonon.", "Its phonons' widths are on average 8.9% of their frequencies, where we trust this perturbation theory only up to 8%. The solution itself came to 0.51 W/(m K), as a mean over directions. That and the figures below may be far off, and count as no values. In our tests, crystals that were too anharmonic mostly came out at 0.4 to 0.9 times their measured conductivities, but CuI at 4 times. The force constants were fitted to the forces in 72 randomly displaced supercells, with Born charges found by perturbation theory with r²SCAN.", "The heat capacity is 1.33 MJ/(m³ K). In displacements as large as classical thermal motion's, the cubic forces are 33% of the harmonic ones. The strongest bonds set that figure, which says little of a loosely held atom. Over all the modes, most of which carry little heat, the phonons' widths are on average 8.9% of their frequencies. Four-phonon collisions make 21% of the scattering of those that carry the heat.", "Half of the heat is carried by phonons below 53 cm⁻¹, and nine tenths below 100, in a spectrum that reaches 147. Half is carried by free paths of over 1.8 nm, in modes that hold 4.6% of the heat capacity. Half is carried by phonons that are faster than 1.4 km/s, and half by those that live longer than 1.6 ps. These medians follow whichever modes still carry the heat, so more scattering can raise them.", "By frequency, in steps of 20 cm⁻¹ from zero, the shares of the heat are 24, 23, 10, 22, 11, 4 and 6%. By branch, counted from the lowest at each wavevector, the first 6 carry 14, 19, 15, 5, 9 and 13%, and the other 6 together 25%.", "These are the 8 modes with the largest shares of the heat on this mesh of 3,375 wavevectors, each with its number of equivalent wavevectors, its frequency, speed and lifetime, and their joint share: branch 2 at q = (2/15, 2/15, 0), ×12, 15 cm⁻¹, 1.7 km/s, 34 ps, 4.0%; branch 3 at q = (2/15, 0, 0), ×6, 18 cm⁻¹, 3.0 km/s, 17 ps, 3.9%; branch 2 at q = (1/15, 1/15, 1/15), ×8, 9 cm⁻¹, 1.8 km/s, 29 ps, 3.3%; branch 1 at q = (1/15, 1/15, 1/15), ×8, 9 cm⁻¹, 1.8 km/s, 29 ps, 3.3%; branch 3 at q = (1/15, 1/15, 1/15), ×8, 15 cm⁻¹, 2.9 km/s, 11 ps, 3.2%; branch 3 at q = (1/5, 1/15, 1/15), ×24, 28 cm⁻¹, 2.6 km/s, 4.3 ps, 2.1%; branch 3 at q = (2/15, 2/15, 0), ×12, 24 cm⁻¹, 2.8 km/s, 5.4 ps, 1.7%; branch 2 at q = (1/5, 1/5, 1/15), ×24, 22 cm⁻¹, 1.4 km/s, 12 ps, 1.6%. The modes nearest Γ also stand for the longer waves that the mesh misses, so their shares, and those of the lowest frequencies, depend on the mesh. The four-phonon rates are sampled at random, so the lifetime and share of a mode that is scattered mostly that way can be far off.", "It would be 26% higher without four-phonon scattering, the same with one isotope of each element, and the same by relaxation times, which treat every collision as resisting the flow. Tunnelling between modes gives 20% of it, or 0.10 W/(m K), which is left out of the shares of the heat above. Our own correction for the longest sound waves, which phono3py's mesh samples poorly, gives 7% of the conductivity. In grains of 100 nm, whose walls scatter every phonon, it is 0.47 W/(m K), or 92% as much. That includes 0.10 W/(m K) of tunnelling, which was calculated again with the walls' scattering added to the modes' widths. Of the heat in those grains, tunnelling aside, half is carried below 58 cm⁻¹ and nine tenths below 103, and the lowest three branches carry 43%. Tunnelling isn't calculated again for the mean values without four-phonon scattering and with one isotope of each element, but is held at 0.10 W/(m K).", "By the fitted force constants, the lowest optical mode at Γ is 59 cm⁻¹, with 64% of its kinetic energy on Au and 26% on Ba; and the lowest mode of the waves that double the cell, at L, is 37 cm⁻¹, moving the atoms mostly across the wavevector, with 84% of its kinetic energy on Au and 16% on Ba. Under 40 cm⁻¹ the fit can be off by tens of cm⁻¹, and can hide a weak instability. A mode can be low because its atoms are heavy, so these shares needn't show which atom is held most loosely.", "At 600 K its phonons are strongly damped. Heat then also shifts their frequencies, which is left out, and can change the value by a third or more.", "A separate calculation of its harmonic spectrum, by frozen waves, found no imaginary mode at its own wavevectors.", "The remaining notes are on the crystal's structure and ground state.", "At its size, the gap in r²SCAN+rVV10 is typically 20 to 40% too narrow, by our tests, and can be under half the real one."]}, "run_times": {"this_property": ["Drawing of randomly displaced supercells: 1 s on 4 vCPUs (AMD EPYC).", "r²SCAN+rVV10 single point, 44 runs: from 8 s (32 atoms, 6 k-points) to 25 s (32 atoms, 24 k-points) on 16 vCPUs (AMD EPYC), summing to 8.4 min.", "r²SCAN+rVV10 single point, 32 runs: from 11 s (16 atoms, 12 k-points) to 29 s (24 atoms, 2×2×2 k-mesh) on 4 vCPUs (AMD EPYC), summing to 10 min.", "r²SCAN DFPT permittivity and Born charges with their ground state (4 atoms, 6×6×6 k-mesh, 8×8×8 k-mesh for the density and further k-points of its own for the field's response): 41 s on 4 vCPUs (AMD EPYC).", "phono3py and FourPhonon, phonon Boltzmann transport with three-phonon scattering and randomly sampled four-phonon processes, after a fit of force constants to given forces (4 atoms, 3,375 three-phonon q-points): 2.1 min on 16 vCPUs (AMD EPYC).", "Together these used 3.5 vCPU-hours."]}}